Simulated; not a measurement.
{"formula": "IrGe", "space_group": "Pnma", "property": "phonon-limited electrical resistivity", "method": {"name": "Harmonic phonons and their coupling to the electrons by linear response in PBEsol, with spin–orbit coupling, and then the Boltzmann equation, whose result our own script scales to the converged plasma energy", "program": "dft", "known_error": "In our tests on 16 heavy metals it gave 0.6 to 1.3 times the measured resistivities, and typically 0.85 times."}, "notes": ["The mesh of phonons stands for a supercell 11 Å wide. The electrons' smearing of 0.4 eV, with which the phonons were calculated, can hide a weak charge-density wave. For the sums over the Fermi surface, the phonons and their coupling were interpolated onto a much denser mesh.", "The resistivity that is given without an axis is the inverse of the conductivity's mean over directions, the mean free path is a mean too, and the plasma energy a root mean square.", "In our tests on 19 superconductors, which were without spin–orbit coupling, λ in PBEsol missed the value inferred from experiment by a factor of 1.4 on average.", "It's in PBEsol since the DFT code's linear response in r²SCAN doesn't take spin–orbit coupling."], "caution": "Some of these results are doubtful; see the notes after them.", "values": {"resistivity_300K_microohm_cm": 44, "resistivity_by_axis_300K_microohm_cm": {"a": 98, "b": 25, "c": 56}, "resistivity_rise_300K_percent_per_K": 0.35, "resistivity_77K_microohm_cm": 9.1, "resistivity_of_8nm_wire_along_best_of_three_axes_300K_microohm_cm": 30, "current_weighted_mean_free_path_300K_nm": 2.8, "drude_lifetime_300K_fs": 5.5, "electronic_thermal_conductivity_by_wiedemann_franz_300K_W_per_m_K": 17, "plasma_energy_eV": 4.5, "plasma_energy_by_axis_eV": {"a": 3.3, "b": 5.8, "c": 4.1}, "root_mean_square_fermi_speed_1e6_m_per_s": 0.45, "states_of_both_spins_at_fermi_level_per_eV_per_atom": 0.58, "electron_phonon_coupling_lambda": 0.8, "transport_electron_phonon_coupling": 0.81, "phonon_energy_below_which_half_of_the_transport_coupling_lies_meV": 7.7, "phonon_energy_below_which_half_of_the_resistivity_at_77K_lies_meV": 6.6}, "measured": ["Measured: electron–phonon coupling constant 0.78 (polycrystal, by McMillan's formula, McMillan formula from measured Tc and calorimetric Debye temperature)."], "structure": {"cell": {"a": 5.569, "b": 3.577, "c": 6.278}, "sites": [["Ir", "4c", 0.0013, 0.25, 0.2094], ["Ge", "4c", 0.1935, 0.25, 0.5785]], "relaxed_in": "r²SCAN", "starting_structure": "a measured one from the Crystallography Open Database"}, "ground_state": {"method": "r²SCAN", "program": "dft", "energy_above_hull_meV_per_atom": 0, "magnetic_order": "none"}, "notes_on_the_results": {"notes": ["The values aren't for the structure given, but for the one to which it relaxes again in PBEsol without spin–orbit coupling, where its volume is 1.4% smaller.", "The density of states is averaged over much less than 0.1 eV, and a mean over that range differs from it.", "In μΩ cm, the resistivity is 1207 times the transport coupling, λ_tr, over the square of the plasma energy in eV, times 0.98 for how fully 300 K excites the phonons, and times 0.93 for the rest: the current favours the states that scatter least, and the bands change within kT of the Fermi level. The rise with temperature and the value at 77 K are by Ziman's formula, which at 77 K lay 10 to 80% above the full Boltzmann equation in our tests.", "The mean free path is so short that a real crystal's resistivity would begin to saturate, below the value given. The wire is a square one along b, the best of three directions at right angles, whose walls scatter every electron diffusely. Wires in other directions may differ: in our two tests on cubic metals, they gave up to 7% more in NiAl, and about twice as much in ReO₃.", "The mean free path isn't scaled to the converged plasma energy, and its convergence with the mesh for the Fermi surface wasn't checked. With an eighth of the points on the mesh for the Fermi surface, the resistivity comes out 3% higher, and changes by up to 5% along single directions, and the wire's differs by 3%. That is usually mostly the coarser mesh's own error, and no error bar. The full mesh's density of states is within 3% of the converged one. The phonons' own mesh wasn't refined. At q = (0, 0.5, 0), q = (0, 0.5, 0.5), q = (0.5, 0, 0) and q = (0.5, 0, 0.5) in the reciprocal axes of the cell that is given, where a distortion would double the primitive cell, the phonons are merely interpolated, so an instability there could be missed.", "The remaining notes are on the crystal's structure and ground state.", "Learned potentials relaxed some other structures of this formula and put them higher, and DFT didn't calculate them, so one may still be lower."]}, "run_times": {"this_property": ["PBEsol single point, 2 runs (8 atoms): 8 s (64 k-points) and 21 s (672 k-points) on 4 vCPUs.", "PBEsol relaxation (8 atoms, 320 k-points, 6 steps): 18 s on 4 vCPUs (Intel Xeon 6975P-C).", "PBEsol+SOC DFPT electron–phonon coupling with its ground state, Boltzmann resistivity and Eliashberg equations (8 atoms, 324 k-points, 12-point q-mesh, 6,144-point fine k- and q-mesh): 1.7 h on 60 vCPUs (AMD EPYC).", "Together these used 100 vCPU-hours."]}}